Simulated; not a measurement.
{"formula": "Hf3GeO8", "space_group": "I-42m", "property": "point defect", "of": {"defect": "interstitial Hf"}, "method": {"name": "HSE06 supercell at one k-point, with the atoms held where r²SCAN left them after a search in PBEsol, and corrected for its size", "program": "VASP 6.6.1, with our DFT code for the band gap and the permittivities, and pydefect 0.10.1 for the correction", "known_error": "This sort of defect wasn't checked systematically, but donors' levels deeper than 0.1 eV were 0.3 eV from measured ones on average, and anion vacancies' 0.5 eV."}, "notes": ["Charges from +4 to 0 were calculated, in a supercell of 60 atoms whose images lie 9.5 Å apart. There, at one mean-value k-point, away from Γ, VASP relaxed eleven defect structures with PBEsol, and then, with r²SCAN, the best at each charge that the defect held. A relaxation stops, often at its first step in the second functional, once it is predicted to gain under 4 meV more in the first or 8 meV in the second, and that gain is counted. One that runs out of steps may have up to 50 meV left. The size correction (after Kumagai and Oba) uses a static permittivity of 15 to 26 by axis.", "Each charge's spin was chosen in PBEsol, at a k-point that splits degenerate levels, so a higher one may be the true one. Only its likeliest places were calculated, so a lower one may have been missed. Only the nearest neighbours are listed, so longer bonds may be left out.", "The remaining notes are on the crystal's structure and ground state.", "The gap in r²SCAN is typically 20 to 30% too narrow, by our tests."], "caution": "Some of these results are doubtful; see the notes after them.", "structure": {"cell": {"a": 4.984, "c": 10.442}, "sites": [["Hf", "2a", 0, 0, 0], ["Hf", "4d", 0, 0.5, 0.25], ["Ge", "2b", 0, 0, 0.5], ["O", "8i", 0.1966, 0.1966, 0.1599], ["O", "8i", 0.2148, 0.2148, 0.4113]], "relaxed_in": "r²SCAN", "starting_structure": "a calculated one from the Materials Project"}, "values": {"host_band_gap_eV": 6.38, "stable_charges": [4, 3, 2, 1, 0], "further_charges_may_be_stable": true, "transition_levels": [{"charges": "+4/+3", "above_valence_band_eV": 2.95, "below_conduction_band_eV": 3.43}, {"charges": "+3/+2", "above_valence_band_eV": 3.58, "below_conduction_band_eV": 2.81}, {"charges": "+2/+1", "above_valence_band_eV": 4.3, "below_conduction_band_eV": 2.08}, {"charges": "+1/0", "above_valence_band_eV": 4.36, "below_conduction_band_eV": 2.02}]}, "ground_state": {"method": "r²SCAN", "program": "our DFT code", "energy_above_hull_meV_per_atom": 12, "magnetic_order": "none"}, "notes_on_the_results": {"notes": ["VASP then ran HSE06 on five of the defect's structures and on the perfect cell, with the atoms held. Those are the states that were stable in r²SCAN or might become so, and the hybrid hasn't tested any other charge. The valence-band top is the perfect cell's highest level, moved by r²SCAN's step from its k-point to the true top, and the gap of 6.4 eV is HSE06's by our DFT code. These values leave out spin–orbit coupling, which narrows the ground state's gap by 0.04 eV.", "As the Fermi level rises through the gap, the defect's charge goes from +4 to +3, then +2, then +1, then 0. (+4/+3) lies 2.95 eV above the valence-band top and 3.43 eV below the conduction-band bottom. (+3/+2) lies 3.58 eV above the valence-band top and 2.81 eV below the conduction-band bottom. (+2/+1) lies 4.30 eV above the valence-band top and 2.08 eV below the conduction-band bottom. (+1/0) lies 4.36 eV above the valence-band top and 2.02 eV below the conduction-band bottom. No negative state was found to be stable in the gap.", "Counting from the valence-band top, the study from r²SCAN's energies, in the same gap, has (+4/+3) at 2.94 eV; (+3/+2) at 3.56 eV; (+2/+1) at 4.26 eV; (+1/0) at 4.31 eV.", "At a charge of +4, it has 8 O at 2.05 to 2.32 Å. At a charge of +3, with one unpaired electron and 48% of the atoms' spin on one Hf, it has 8 O at 2.10 to 2.30 Å. At a charge of +2, it has 8 O at 2.14 to 2.30 Å. At a charge of +1, with one unpaired electron and 47% of the atoms' spin on one Hf, it has 7 O at 2.08 to 2.41 Å and 1 Ge at 2.52 Å. At a charge of 0, it has 8 O at 2.14 to 2.59 Å and 1 Ge at 2.59 Å.", "Where Hf has a partly filled d or f shell, its levels are less sure, since its structures and spins are r²SCAN's, and a hybrid too can misplace such a shell. No run was made at a negative charge, since the search stops where PBEsol shows no level of the defect's own for more electrons, so such a state isn't ruled out.", "The charge +1 is stable by only 0.03 eV, which is within this method's error, so it may not be stable at all. HSE06 often makes so wide a gap too narrow, by a few tenths of an eV or, in the widest, by over 2 eV, so levels may lie further from one edge or both than is given, and one just inside the true gap may be missed."]}, "run_times": {"this_property": ["Our DFT code, HSE06 single point with band energies (12 atoms, 75 k-points, bands at 6 k-points): 70 s on 16 vCPUs (AMD EPYC).", "Our DFT code, r²SCAN single point with band energies (12 atoms, 147 k-points, bands at 4 k-points): 12 s on 4 vCPUs (Intel Xeon Platinum 8259CL).", "Our DFT code, r²SCAN DFPT Γ-point phonons, permittivity and Born charges with their ground state (12 atoms, 75 k-points, further k-points of its own for the field's response): 65 s on 4 vCPUs (Intel Xeon 6975P-C).", "pydefect, finite-size charge corrections, 17 runs: 2 to 4 s each on 4 vCPUs, summing to 44 s.", "Its runs, timed or not, include those on the perfect crystal, and the semilocal search for the defect's structures."]}}